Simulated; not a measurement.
{"formula": "Ga2O3", "space_group": "P6_3/mmc", "property": "refractive index and optical absorption", "method": {"name": "r²SCAN by independent particles, moved to HSE06's gap, without excitons, local fields, phonons or spin–orbit coupling", "program": "dft", "known_error": "In our tests on 54 crystals with direct gaps over 1.2 eV, it missed the refractive index measured below the gap by 3% on average, while Abbe numbers were about a quarter too high, and absorption near the edge was often only half the measured."}, "notes": ["The onsets share the error of HSE06's gap. In our tests on 31 oxides and halides of Zn, Cd, Ga, In, Ge, Sn or Sb, HSE06's gap was nearly always narrower than the measured one, by 0.55 eV on average.", "The remaining notes are on the crystal's structure and ground state.", "The gap in r²SCAN is typically 20 to 30% too narrow, by our tests."], "caution": "The crystal's structure or ground state is in some doubt; see the notes after the results.", "values": {"refractive_index_at_long_wavelengths": 1.91, "electronic_permittivity": 3.63, "refractive_index_at_589_nm": 1.94, "refractive_index_at_589_nm_by_polarisation": {"across c": 1.95, "along c": 1.91}, "birefringence_at_long_wavelengths": 0.049, "birefringence_at_589_nm": 0.044, "abbe_number": 39, "onset_of_direct_absorption_at_1_per_μm_eV": 3.99, "onset_above_band_gap_eV": 0.05, "onset_of_direct_absorption_at_10_per_μm_eV": 5.08, "direct_absorption_at_589_nm_per_μm": 0, "efficiency_of_an_ideal_solar_cell_0.5_μm_thick_by_direct_absorption_percent": 0.0}, "measured": ["Measured on Ga2O3 (C2/m): electronic permittivity 3.72 (square of refractive index).", "Measured on Ga2O3 (β, C2/m): electronic permittivity 3.57.", "Measured on Ga2O3 (C2/m): electronic permittivity 3.61.", "Measured on Ga2O3 (β, C2/m): refractive index 1.95 (at 800 nm, approximate, anisotropy very small).", "Measured on Ga2O3 (C2/m): refractive index 1.88 (single crystal, at 980 nm, higher of two values).", "Measured on Ga2O3 (C2/m): refractive index 1.84 (single crystal, at 980 nm, lower of two values).", "Measured on Ga2O3 (C2/m): refractive index 1.93.", "Measured on Ga2O3 (β, C2/m): refractive index 1.9 (approximate, near infrared).", "Measured on Ga2O3 (C2/m): refractive index 1.92 (at 589 nm)."], "structure": {"cell": {"a": 3.144, "c": 11.899}, "sites": [["Ga", "2a", 0, 0, 0], ["Ga", "2c", "1/3", "2/3", 0.25], ["O", "2b", 0, 0, 0.25], ["O", "4f", "1/3", "2/3", 0.0808]], "relaxed_in": "r²SCAN", "starting_structure": "a calculated one from the Alexandria database"}, "ground_state": {"method": "r²SCAN", "program": "dft", "energy_above_hull_meV_per_atom": 82, "magnetic_order": "none"}, "notes_on_the_results": {"notes": ["Every transition is moved up by 1.09 eV, which makes the least direct gap 3.94 eV, as in HSE06. That is also its band gap.", "The transition across r²SCAN's least direct gap, at Γ, is allowed: its Kane energy 2|p|²/m is 3.26 eV, as a mean over polarisations (0.00 across c and 9.8 along c).", "Some polarisation reaches 1 per μm at 3.94 eV, and at 4.63 eV all of them do, a spread of 0.69 eV. By axis, it is first reached at 4.63 eV across c and 3.94 eV along c.", "Up to 11 eV, the mean ε₂, smoothed by 0.1 eV, has a peak of 2.7 at 8.1 eV.", "The remaining notes are on the crystal's structure and ground state.", "The crystal lies 82 meV per atom above another structure of this formula, a measured one (COD 2004987) in space group C2/m."]}, "run_times": {"this_property": ["HSE06 single point with band energies (10 atoms, 98 k-points, bands at 6 k-points): 12 s on 16 vCPUs (AMD EPYC).", "r²SCAN single point with independent-particle optics (10 atoms, 243 k-points, 70 bands, k·p interpolation between the k-points): 26 s on 4 vCPUs (AMD EPYC).", "r²SCAN single point with independent-particle optics (10 atoms, 243 k-points, 1 k-point for the optics, 15 empty bands): 7 s on 4 vCPUs (AMD EPYC).", "Together these used 5.4 vCPU-minutes."]}}